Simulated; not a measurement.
{"material": "amorphous H₃₂N₃₁B₂₂Si₁₅ at 2.492 g/cm³", "nominal_atomic_percent": {"B": 22.0, "H": 32.0, "N": 31.0, "Si": 15.0}, "how_its_cells_were_made": "Learned potentials (NEPs) cooled 6 melts of about 130 atoms (starting temperature 3600 to 3900 K) at 7.8 to 33 K/ps, at the stated density. Of several coolings of each, the amorphous one of lowest energy was annealed by the learned potential PET-MAD. The amorphous ones were 6 from the NEP fitted to PBEsol. VASP, in r²SCAN+rVV10 without spin, then relaxed each glass's atoms at 0 K. Springs hindered gas molecules from forming while it was hot. The density is an input. So fast a quench leaves far more dangling bonds than a real film has, and the composition may really crystallise or unmix.", "cell": "Number 5 of 6. One cell's values scatter about the glass's.", "atoms_in_the_cell": {"B": 28, "H": 41, "N": 39, "Si": 19}, "structure": {"method": "A learned potential's quench, last relaxed in r²SCAN+rVV10 by our DFT code.", "cubic_cell_side_angstrom": 9.826, "positions_angstrom": {"B": [[2.38, 3.02, 2.35], [4.51, 2.08, 3.71], [7.24, 2.67, 7.1], [8.49, 4.39, 8.6], [4.64, 9.39, 4.37], [8.37, 4.72, 6.07], [4.72, 2.54, 7.68], [0.41, 3.79, 0.75], [2.46, 2.06, 4.73], [2.49, 6.68, 8.5], [5.23, 9.14, 2.22], [1.67, 8.43, 1.48], [4.66, 1.67, 1.38], [7.11, 5.36, 1.04], [9.26, 9.2, 0.81], [3.52, 7.65, 2.87], [2.3, 4.52, 4.36], [9.05, 0.72, 6.5], [8.17, 8.12, 7.51], [4.33, 5.08, 8.38], [5.66, 6.67, 2.88], [7.24, 7.87, 1.41], [6.0, 5.55, 8.46], [0.35, 3.07, 4.14], [2.94, 0.4, 2.73], [2.59, 3.65, 6.66], [2.51, 9.26, 5.16], [6.01, 1.13, 5.52]], "H": [[8.05, 8.72, 8.54], [7.2, 9.34, 4.75], [4.04, 5.11, 9.54], [9.82, 6.82, 9.03], [8.67, 7.06, 7.75], [5.1, 6.11, 0.98], [3.94, 8.85, 9.05], [8.87, 6.02, 3.22], [6.25, 0.23, 6.26], [0.48, 3.42, 7.48], [4.11, 1.05, 0.15], [0.03, 2.89, 5.27], [6.2, 6.97, 5.62], [2.63, 4.09, 0.2], [6.17, 9.77, 8.97], [5.03, 7.91, 7.22], [3.79, 9.12, 5.31], [2.12, 5.87, 9.28], [3.03, 7.61, 9.0], [7.6, 4.52, 1.75], [3.49, 4.54, 4.04], [2.16, 8.23, 4.65], [8.68, 3.33, 1.86], [1.21, 0.54, 4.01], [9.05, 5.43, 8.51], [6.47, 5.67, 7.24], [5.4, 8.55, 4.74], [9.25, 9.24, 3.73], [0.31, 7.64, 4.48], [5.99, 6.77, 8.86], [4.98, 5.1, 5.58], [3.66, 6.06, 7.85], [0.68, 9.04, 8.58], [0.33, 1.15, 6.63], [8.65, 1.03, 5.4], [7.74, 2.71, 3.84], [9.8, 1.83, 3.7], [9.53, 3.9, 3.57], [3.69, 2.47, 4.59], [7.44, 0.67, 7.84], [3.64, 7.07, 5.94]], "N": [[3.57, 1.79, 2.44], [0.33, 8.12, 1.15], [2.48, 4.87, 5.81], [6.61, 2.4, 5.76], [0.57, 5.2, 1.16], [4.26, 1.17, 7.5], [1.57, 5.64, 3.73], [7.39, 4.91, 4.98], [7.89, 9.11, 1.12], [7.35, 1.92, 0.26], [9.68, 0.63, 0.25], [2.11, 9.44, 6.57], [5.04, 2.98, 0.84], [3.76, 3.68, 7.76], [2.08, 9.82, 1.58], [7.87, 6.65, 1.05], [1.25, 2.7, 1.39], [9.37, 3.41, 9.46], [1.5, 6.93, 7.4], [2.53, 7.33, 1.9], [5.98, 7.95, 2.12], [5.15, 0.94, 4.42], [1.82, 3.12, 3.86], [5.32, 3.36, 3.46], [7.0, 4.77, 9.4], [8.17, 1.36, 7.61], [2.21, 0.63, 4.18], [5.67, 5.6, 1.67], [9.55, 5.52, 5.81], [3.07, 4.36, 1.99], [3.97, 9.08, 3.01], [8.16, 3.88, 7.19], [2.02, 1.65, 8.83], [1.3, 4.0, 7.64], [4.29, 6.64, 3.56], [6.05, 2.76, 8.02], [2.35, 2.31, 6.14], [5.61, 0.58, 1.72], [9.1, 8.89, 6.47]], "Si": [[1.98, 5.67, 2.08], [4.74, 0.23, 8.84], [1.12, 5.47, 6.75], [3.85, 5.9, 5.08], [8.61, 2.2, 2.75], [0.08, 6.2, 4.27], [7.15, 6.52, 4.34], [6.33, 3.16, 9.61], [2.36, 3.34, 8.86], [7.25, 0.79, 1.5], [0.88, 8.51, 7.24], [4.74, 4.16, 2.03], [8.45, 8.57, 4.81], [9.52, 6.6, 0.58], [2.55, 1.07, 7.26], [1.41, 1.19, 0.57], [6.54, 3.54, 4.57], [8.79, 1.81, 9.22], [6.4, 7.33, 7.2]]}}, "density": {"method": "It's an input.", "g_per_cm3": 2.49}, "pressure": {"method": "The static pressure at that density, in r²SCAN+rVV10 by our DFT code.", "known_error": "It was within 1.5 GPa of VASP's in 19 films. It depends on the quench, and isn't a prediction of a deposited film's stress.", "caution": "Some of these results are doubtful; see the notes after them.", "gpa": 10.4, "notes_on_the_results": {"caution": ["At this density the quenched network is strongly compressed, so the values below aren't those of a film that is free of stress."]}}, "thermal_conductivity": {"method": "Calculated by the harmonic theory of Allen and Feldman, in r²SCAN+rVV10 without spin, by our plane-wave PAW DFT code. That relaxed the cell's atoms again at its volume, to 0.003 eV/Å, and found its force constants by perturbation theory, at 500 eV and the k-point (¼, ¼, ¼). They were interpolated to 4×4×4 wavevectors, with the long-ranged forces of the Born charges. A mode's diffusivity sums its couplings to the others by the heat flux, and we gave that sum's delta function a Gaussian's standard deviation of 2.2 meV, which is four spacings of the lower half of the modes. The modes have Bose–Einstein statistics, and the structure is frozen at every temperature. Anharmonicity, the long free paths of sound waves, any electrons' heat and a film's interfaces are left out.", "known_error": "It failed its check, and can read far too low. For 17 films of silicon nitride, silicon and carbon at room temperature, it gave a median 0.7 of the measured value, and 0.4 to 1.0 for eight in ten. It told them apart no better than one constant does. Hydrogenated silicon came out at a third of the measured value, and a bulk diamond-like carbon at under a tenth. Three carbon films read 0.8 to 1.5 at room temperature, and 0.4 to 0.9 at 100 K.", "at_300_k_w_per_m_k": 1.16, "along_x_y_and_z_at_300_k_w_per_m_k": [1.17, 1.34, 0.987], "by_temperature_w_per_m_k": {"100 K": 0.404, "150 K": 0.655, "200 K": 0.862, "250 K": 1.03, "300 K": 1.16, "400 K": 1.36, "500 K": 1.49, "600 K": 1.58}}, "dielectric_response": {"method": "Perturbation theory in r²SCAN+rVV10 by our DFT code, on a shifted 2×2×2 mesh, with the ions' part from the harmonic modes at Γ. One soft mode can dominate that part in a cell.", "known_error": "These weren't checked against measurements, and defect levels in a quenched cell's gap can inflate them. In 16 cells the electronic constant was a median 7% above that of a method in VASP, and the static one 11%.", "electronic_dielectric_constant": 4.58, "static_dielectric_constant": 9.12, "mean_born_charges_e": {"B": 1.75, "H": -0.36, "N": -2.3, "Si": 2.93}}, "run_times": ["r²SCAN+rVV10 relaxation, perturbation theory with a field and Allen–Feldman sums in our DFT code (127 atoms): 606 s on 16 vCPUs (AMD EPYC)."]}